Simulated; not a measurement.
{"formula": "C13H18BrNO2", "space_group": "P2_1", "property": "spin–orbit splittings at the band edges", "method": {"name": "r²SCAN with spin–orbit coupling", "program": "dft", "known_error": "In our tests on 11 semiconductors with no atom heavier than tellurium, r²SCAN's split-off energies were typically 5% under the measured ones (in Carrier and Wei, arXiv:cond-mat/0403409), while its gaps are usually too narrow, and its spin splittings have had only one test against measurement (Sakano et al., arXiv:1205.3005)."}, "notes": ["The bands, and so the gap, were made self-consistent with spin–orbit coupling, with no atom moved.", "Coordinates of k are in the reciprocal axes of the conventional cell.", "The remaining notes are on the crystal's structure and ground state.", "In a crystal of molecules, the gap in r²SCAN+rVV10 was typically 35 to 45% narrower than by G₀W₀ in our tests."], "values": {"r²SCAN_gap_without_the_coupling_eV": 4.42, "r²SCAN_gap_with_the_coupling_eV": 4.41, "valence_top_at": "near k = (0, 0, 0.08)", "conduction_bottom_at": "near k = (0, 0.42, 0)", "valence_spin_splitting_meV": 0, "valence_spin_splitting_coefficient_α_eV_Å": "under 0.05", "conduction_spin_splitting_meV": 0}, "structure": {"cell": {"a": 6.861, "b": 7.366, "c": 12.872, "beta": 96.62}, "sites": [["C", "2a", 0.0041, 0, 0.2443], ["C", "2a", 0.0285, 0.3214, 0.8169], ["C", "2a", 0.0976, 0.0968, 0.4338], ["C", "2a", 0.1107, 0.969, 0.3544], ["C", "2a", 0.1464, 0.12, 0.191], ["C", "2a", 0.1417, 0.3456, 0.9245], ["C", "2a", 0.1995, 0.0719, 0.5324], ["C", "2a", 0.1952, 0.5998, 0.754], ["C", "2a", 0.2311, 0.8178, 0.3764], ["C", "2a", 0.2921, 0.6256, 0.8653], ["C", "2a", 0.3207, 0.9218, 0.5531], ["C", "2a", 0.336, 0.7952, 0.4746], ["C", "2a", 0.3345, 0.5045, 0.6873], ["H", "2a", 0.0076, 0.2169, 0.4195], ["H", "2a", 0.0577, 0.4243, 0.9759], ["H", "2a", 0.112, 0.7602, 0.1713], ["H", "2a", 0.1062, 0.2254, 0.7716], ["H", "2a", 0.1667, 0.7364, 0.7232], ["H", "2a", 0.1806, 0.2153, 0.9611], ["H", "2a", 0.2473, 0.3634, 0.1931], ["H", "2a", 0.1855, 0.1719, 0.5928], ["H", "2a", 0.2008, 0.7044, 0.9131], ["H", "2a", 0.248, 0.717, 0.3168], ["H", "2a", 0.2682, 0.4891, 0.6068], ["H", "2a", 0.3792, 0.3697, 0.7164], ["H", "2a", 0.4033, 0.9061, 0.6297], ["H", "2a", 0.395, 0.4713, 0.9943], ["H", "2a", 0.4306, 0.6782, 0.489], ["H", "2a", 0.4236, 0.3681, 0.8817], ["H", "2a", 0.433, 0.6933, 0.8665], ["H", "2a", 0.468, 0.5848, 0.6862], ["O", "2a", 0.1421, 0.2923, 0.2213], ["O", "2a", 0.2553, 0.0633, 0.1302], ["N", "2a", 0.3281, 0.4472, 0.9186], ["Br", "2a", 0.4734, 0.561, 0.1571]], "relaxed_in": "r²SCAN+rVV10", "starting_structure": "a measured one from the Crystallography Open Database"}, "ground_state": {"method": "r²SCAN+rVV10", "program": "dft", "energy_above_hull_meV_per_atom": 127, "magnetic_order": "none"}, "notes_on_the_results": {"notes": ["Without the coupling, neither edge is a threefold level that lies clear of the other bands, so no split-off energy is given.", "Spins at the valence edge: the band's two branches lie within 1 meV of each other. Near Γ they have no splitting that is linear in k, or one with a coefficient under 0.05 eV Å. The fit gives about 0.008, which is too small to be resolved here.", "Spins at the conduction edge: the band's two branches lie within 1 meV of each other. The edge lies 0.071 Å⁻¹ from the zone-boundary point k = (0, 0.5, 0), where time reversal makes them meet, and 5.6 meV lower than the band there. That is more than the splitting, so the edge has been moved by something else, and no linear coefficient describes it.", "The remaining notes are on the crystal's structure and ground state.", "Its volume ends 6% smaller than in the measured structure from which it began. The calculation leaves out thermal and zero-point expansion."]}, "run_times": {"this_property": ["r²SCAN single point, 2 runs (70 atoms): 12 s (18 k-points) and 26 s (75 k-points) on 16 vCPUs (Intel Xeon).", "r²SCAN single point with band energies, 2 runs (70 atoms, 18 k-points): 35 s (bands at 36 k-points) and 52 s (bands at 66 k-points) on 16 vCPUs (Intel Xeon).", "r²SCAN+SOC single point with band energies (70 atoms, 18 k-points, with a search for the band edges over many further k-points): 4.1 min on 16 vCPUs (Intel Xeon).", "Together these used 99 vCPU-minutes."]}}